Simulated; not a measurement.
{"fragment": "CH3CH2I", "formula": "C2H5I", "covered_by": "chd*, 3 in the cell, or 1.9 a nm²", "abbreviations": {"chd": "1,3-cyclohexadiene, C6H8"}, "face": "Ru(0001)", "about": "Part of a network of reactions for the thermal atomic layer deposition of Ru on itself. The slab was cut from the crystal at rev-vdW-DF2's lattice (a = 2.711, c = 4.276 Å), and is 6.4 Å thick, with its lowest 50% of atoms held. In rev-vdW-DF2's tests of this slab with Cl, CO and an adatom, a finer k-mesh than the energies' moved an energy of adsorption by up to 0.01 eV (0.5%), a wider cell (where the site was the same) by 0.01 eV (0.6%), and more held layers by 0.07 eV (3.3%), where the percentages are of those energies' mean size.", "method": "Plane-wave PAW DFT in our DFT code. rev-vdW-DF2 made the structures and vibrations, from starts that learned potentials proposed, and r²SCAN+rVV10, optB88-vdW and RPBE are single points on those structures. optB88-vdW is close kin to rev-vdW-DF2, so their agreement shows little. RPBE has no dispersion, so it binds large fragments too weakly, to the slab and to each other. A star marks what is adsorbed. Energies are electronic, with no zero-point energy unless they say so. PET-MAD ran with D3 dispersion. The slab is Ru100, with its lowest 50 atoms held, in a cell of 1.59 nm² by 25 Å, with a dipole correction. Its k-mesh is 2×2 shifted for structures and 3×3 shifted for energies, which are extrapolated from a Gaussian smearing of 0.2 eV. Each energy had a search for lower electronic states. rev-vdW-DF2's also tested for a magnet, and the other methods have spin only where it found one. In a bond or a structure the slab's atoms are marked (s) and the layer's (l), and z is from the slab's highest atom under the layer alone. Atoms count as bonded within 1.22 times the sum of their covalent radii plus 0.1 Å, and hollows of different stacking aren't told apart. Wavenumbers are with the slab held still, so by the reduced mass the stretch of a bond to one of its atoms is too low, by up to about half where that atom is much the lighter. The layer is held still too, so the stretch of a heavy atom's bond to one of its light atoms can be several times too low. The layer's copies are spectators, and whatever the equation names is added to them. Every structure has that same count, which stay whole on the slab but are arranged anew, and its energy is taken against the layer alone, as its own search arranged it, which needn't be the lowest way. What is added can squeeze the spectators into the rest of a small cell, which can cost more than on a wide face at this coverage. Only a metal atom that is added, bare or in a complex, may bond to spectators, and not if one of its ligands is their like. Any other bond to one counts as another species, and so as another step. Whether such a layer would form, or last at a process's temperature, isn't tested here.", "the_layer_alone_in_rev-vdW-DF2": {"copies_by_their_bonds": {"C to 1 Ru (×3); C to 2 Ru; H to 1 Ru": 3}}, "known_errors": ["Against 9 binding energies of H, O and small molecules on Ru, Rh and Ir, derived from measurements, the mean absolute error was 0.33 eV (29% of the mean size) in rev-vdW-DF2, 0.49 (43%) in r²SCAN+rVV10, 0.33 (29%) in optB88-vdW and 0.29 (25%) in RPBE. In rev-vdW-DF2, all of them were too strong. RPBE's error is mostly that of NH₃ and two alkanes, which it binds too weakly or not at all. In rev-vdW-DF2, 7 differences between them of over 0.2 eV (0.61 on average) were 25% off, and 100% had the right sign. So rev-vdW-DF2 missed our pass mark (0.2 eV and 25%, with differences under 50% off and 85% right in sign). Trends between faces are barely tested. No measured case had a halogen, a precursor or a large ligand, or was on Mo or a compound.", "That check is of clean faces. Among spectators only two values were checked, water's binding among O on Ru and CO's barrier to burning among O on Rh (with 0.44 of a layer, against the measured 0.5), and the mean absolute error was 0.18 eV (20% of the mean size) in rev-vdW-DF2, 0.33 (37%) in r²SCAN+rVV10, 0.18 (21%) in optB88-vdW and 0.27 (30%) in RPBE. These are too few for a pass.", "A lower arrangement may exist. A fragment that is no step's reactant has seldom had such a start.", "Of 161 random states and tops on covered faces, a search twice as long from another seed found one lower by over 0.1 eV for 29 (18%), by 1.12 eV at most, and only a higher one for 25. It found one for 1 of the 2 that had none.", "In 14 random cases with no spin in the narrower cells, VASP's r²SCAN+rVV10 gave the saddles' heights over their two ends within 0.008 eV of this program's on average (1.0% of their mean size), and 0.04 eV at worst."], "search": "The learned potential PET-MAD relaxed 73 starts, and then 32 changes to the lowest. Another learned potential relaxed the lowest again. DFT relaxed 4 of the proposed structures.", "reaction": "CH3CH2I(g) → CH3CH2I*", "its_energy_eV": {"covered": {"rev-vdW-DF2": -1.25, "r²SCAN+rVV10": -1.27, "optB88-vdW": -1.34, "RPBE": -0.02, "range": "1.32 eV, 136% of their mean size (0.09 eV without RPBE)", "signs": "too near zero to tell"}, "clean": {"rev-vdW-DF2": -1.43, "r²SCAN+rVV10": -1.64, "optB88-vdW": -1.4, "RPBE": -0.44}}, "rise_from_the_clean_face_eV": {"rev-vdW-DF2": 0.18, "r²SCAN+rVV10": 0.37, "optB88-vdW": 0.05, "RPBE": 0.42, "range": "0.37 eV, 145% of their mean size (0.32 eV without RPBE)", "signs": "agree"}, "in_rev-vdW-DF2": {"bonded": "I to 3 Ru", "bonded_on_the_clean_face": "I to 3 Ru", "bonds_to_the_slab_Å": {"I8–Ru(s)": [2.7, 2.74, 3.11]}, "own_bonds_Å": {"C1–H2": 1.1, "C1–H3": 1.11, "C1–H4": 1.11, "C1–C5": 1.5, "C5–H6": 1.1, "C5–H7": 1.1, "C5–I8": 2.31}, "bader_charge_e": 0.04, "bader_charges_e": {"C1": 0.02, "H2": 0.0, "H3": 0.01, "H4": 0.01, "C5": -0.14, "H6": 0.04, "H7": 0.02, "I8": 0.08}, "work_function_eV": {"the_layer_alone": 3.68, "with_it": 3.7}, "wavenumbers_cm-1": "41 50 64 88 93 113 208 253 350 691 878 919 1019 1101 1191 1348 1400 1417 1423 2868 2928 2948 2990 3036", "to_the_nearest_spectators_Å": ["H6–H(l) 2.29", "I8–H(l) 3.24", "I8–H(l) 3.53"], "structure_Å": "C1 0.00 0.00 3.61; H2 -0.85 0.09 4.30; H3 0.85 0.56 4.04; H4 -0.27 0.50 2.65; C5 0.39 -1.43 3.36; H6 1.22 -1.56 2.65; H7 0.53 -2.04 4.26; I8 -1.28 -2.53 2.21; Ru(s) -3.03 -3.54 -0.15; Ru(s) -0.27 -3.53 -0.13; Ru(s) -1.64 -1.18 -0.10; H(l) 2.92 -0.08 2.27; H(l) 1.09 -4.73 2.40; H(l) -2.88 -5.68 2.24"}, "notes": ["Some of the clean face's values are from a cell of another width."], "run_times": ["a search for a fragment's layers with the learned potential PET-MAD (226 atoms): 4,389 s on 16 vCPUs (AMD EPYC).", "anneals by molecular dynamics, and relaxations with a learned potential, and not DFT (142 atoms): 111 s on one shared H100.", "relaxations with a learned potential, and not DFT, 2 runs (142 to 150 atoms): 1 to 2 s each on one shared H100.", "rev-vdW-DF2 relaxation of a slab in our DFT code, 8 runs (142 to 150 atoms): 220 to 1,152 s each on 16 vCPUs (AMD EPYC, Intel Xeon).", "rev-vdW-DF2 single point on a slab in our DFT code, with a search for lower electronic states, 3 runs (142 to 150 atoms): 130 to 3,485 s each on 16 vCPUs (AMD EPYC, Intel Xeon).", "a search for a fragment's poses with the learned potential PET-MAD (108 atoms): 499 s on 16 vCPUs (AMD EPYC).", "a search for a fragment's poses among spectators with the learned potential PET-MAD (150 atoms): 851 s on 16 vCPUs (Intel Xeon).", "r²SCAN+rVV10 single point on a slab in our DFT code, with a search for lower electronic states, 2 runs (142 to 150 atoms): 298 to 428 s each on 16 vCPUs (AMD EPYC).", "optB88-vdW single point on a slab in our DFT code, with a search for lower electronic states, 2 runs (142 to 150 atoms): 106 to 183 s each on 16 vCPUs (AMD EPYC, Intel Xeon).", "RPBE single point on a slab in our DFT code, with a search for lower electronic states, 2 runs (142 to 150 atoms): 69 to 224 s each on 16 vCPUs (AMD EPYC, Intel Xeon).", "rev-vdW-DF2 force constants of an adsorbate by finite differences in our DFT code, 2 runs (150 atoms): 840 to 3,217 s each on 16 vCPUs (AMD EPYC, Intel Xeon)."]}